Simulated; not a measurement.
{"formula": "Sc4Zr3TaN8", "space_group": "R-3m", "property": "plasma frequency and Fermi velocity", "method": {"name": "r²SCAN", "program": "The DFT code and BoltzTraP2 26.3.1", "known_error": "In our tests on 28 metals, its plasma frequencies missed the measured ones by 13% in the median and were mostly too high, most of all in the magnets Fe and FeSn, at 1.7 and 2.6 times the measured."}, "notes": ["BoltzTraP2 interpolated the bands from 13131 irreducible k-points. The sums over the Fermi surface are at 300 K, without spin–orbit coupling. The plasma frequency is Drude's, unscreened. All electrons are taken to have one mean free path λ, which isn't calculated. Correlations that make electrons heavier are left out."], "structure": {"cell": {"a": 6.369, "c": 15.674}, "sites": [["Sc", "3a", 0, 0, 0], ["Sc", "9e", 0.5, 0, 0], ["Zr", "9d", 0.5, 0, 0.5], ["Ta", "3b", 0, 0, 0.5], ["N", "6c", 0, 0, 0.2505], ["N", "18h", 0.1631, 0.8369, 0.5825]], "relaxed_in": "r²SCAN", "starting_structure": "a calculated one from the Alexandria database"}, "values": {"plasma_frequency_eV": 5.74, "rms_fermi_velocity_1e5_m_per_s": 7.52, "resistivity_times_mean_free_path_1e-16_ohm_m2": 11.8, "lowest_plasma_frequency_eV": 5.04, "highest_plasma_frequency_eV": 6.06, "resistivity_times_mean_free_path_along_best_axis_1e-16_ohm_m2": 10.7, "resistivity_times_mean_free_path_along_worst_axis_1e-16_ohm_m2": 14.8}, "ground_state": {"method": "r²SCAN", "program": "dft", "energy_above_hull_meV_per_atom": 49, "magnetic_order": "none"}, "notes_on_the_results": {"notes": ["The plasma frequency is 6.06 eV in the ab plane and 5.04 along c, with a root mean square of 5.74. On their own k-mesh, these sums have 0.26 states per eV and atom at the Fermi level.", "The resistivity times λ is 10.7 × 10⁻¹⁶ Ω m² in the ab plane and 14.8 along c, with a harmonic mean of 11.8."]}, "run_times": {"this_property": ["r²SCAN single point with band energies, 27 runs (16 atoms, 6×6×6 k-mesh): from 7 s (bands at 49 k-points) to 41 s (bands at 1,313 k-points) on 16 vCPUs (AMD EPYC), summing to 12 min.", "BoltzTraP2, band interpolation and Boltzmann transport, 5 runs (16 atoms, 6 bands): from 6 s (49 irreducible k-points) to 46 s (2,255 irreducible k-points) on 4 vCPUs (AMD EPYC), summing to 82 s.", "BoltzTraP2, band interpolation and Boltzmann transport, 2 runs (16 atoms, 6 bands): 3.6 min (6,181 irreducible k-points) and 13 min (13,131 irreducible k-points) on 32 vCPUs.", "Together these used 12 vCPU-hours."]}}